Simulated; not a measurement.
{"formula": "La3CoSb", "space_group": "Pnma", "property": "a calculation that gave no result", "of": {"calculation": "small strains"}, "method": {"name": "small strains, for the crystal as relaxed in r²SCAN+rVV10", "program": "The DFT code for the ground state"}, "notes": ["The remaining notes are on the crystal's structure and ground state.", "r²SCAN puts the magnetic metals Cr, Fe and Co too low in energy beside many of their compounds, so one that has been made can seem unstable, most of all where that element is among its competing phases."], "caution": "The crystal's structure or ground state is in some doubt; see the notes after the results.", "structure": {"cell": {"a": 8.327, "b": 4.712, "c": 14.899}, "sites": [["La", "4c", 0.0392, 0.25, 0.0958], ["La", "4c", 0.1447, 0.25, 0.5063], ["La", "4c", 0.2909, 0.25, 0.7938], ["Co", "4c", 0.175, 0.25, 0.935], ["Sb", "4c", 0.4216, 0.25, 0.1796]], "relaxed_in": "r²SCAN+rVV10", "starting_structure": "a calculated one from the Alexandria database"}, "ground_state": {"method": "r²SCAN+rVV10", "program": "dft", "energy_above_hull_meV_per_atom": 11, "magnetic_order": "antiferromagnetic"}, "notes_on_the_results": {"notes": ["A strained cell's calculation didn't finish.", "The remaining notes are on the crystal's structure and ground state.", "Only some starts reach its moments, and DFT often gives such a metal moments that the real one lacks, so this one's may not be real."]}, "run_times": {"this_calculation": ["r²SCAN+rVV10 relaxation in a fixed cell for the elastic constants (40 atoms, 120 k-points, spin-polarised, 8 steps): 6.4 h on 16 vCPUs (Intel Xeon).", "r²SCAN+rVV10 relaxation in a fixed cell for the elastic constants (40 atoms, 120 k-points, spin-polarised, 6 steps): 19 min on 16 vCPUs (Intel Xeon).", "r²SCAN+rVV10 relaxation in a fixed cell for the elastic constants, unfinished (40 atoms, 120 k-points, spin-polarised): 9.1 h on 16 vCPUs (Intel Xeon).", "Together these used 253 vCPU-hours."]}}